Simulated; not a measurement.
{"formula": "Rb2Ba3Cu2Sb2S10", "space_group": "C2/m", "property": "Seebeck coefficient against doping and temperature", "of": {"carriers": "electrons"}, "method": {"name": "Boltzmann equation at a constant relaxation time, on HSE06's bands with spin–orbit coupling, as our own script fitted them to its levels and r²SCAN's", "program": "The DFT code and BoltzTraP2 26.3.1", "known_error": "In our only tests with gaps over 1 eV in r²SCAN, on three oxides and TiCoSb, whose gaps reach 2.2 eV, it fell short of all 14 measured coefficients, typically by a third."}, "notes": ["BoltzTraP2 interpolated the bands from 189 k-points that symmetry leaves distinct, and misses further points near the edges by about 2 meV.", "Each mass is that of one parabolic band with as many electrons and the same conductivity or Seebeck coefficient.", "The values without an axis are for grains of all orientations side by side. In so low a symmetry the axes are the conductivity's principal ones, which are found anew at each doping and temperature.", "While one sign of carrier conducts, the coefficient depends on how the relaxation time changes with energy, and not on its length. The second set of values has scattering in proportion to the density of states, which in doped crystals missed measurements by more, nearly always falling short, and sometimes had the wrong sign.", "The highest power factor is sought among the dopings of 10¹⁷ to 10²¹ per cm³ that give the coefficient the carriers' own sign, and leave the Fermi level within 0.5 eV of the gap.", "Doping only moves the Fermi level in the static crystal's bands, which is crude at 10²¹ per cm³. Phonon drag and polarons are left out, and whether the crystal can be so doped or so heated isn't calculated.", "The remaining notes are on the crystal's structure and ground state.", "r²SCAN+rVV10 puts Cu's and Ag's filled d levels too high, so such a compound's gap is typically 0.6 to 1.1 eV too narrow, and can close."], "structure": {"cell": {"a": 15.878, "b": 7.344, "c": 9.257, "beta": 116}, "sites": [["Rb", "4i", 0.2895, 0, 0.066], ["Ba", "2a", 0, 0, 0], ["Ba", "4i", 0.1664, 0, 0.5098], ["Cu", "4h", 0, 0.2927, 0.5], ["Sb", "4i", 0.4331, 0, 0.7814], ["S", "4i", 0.3825, 0, 0.4919], ["S", "8j", 0.0653, 0.1464, 0.738], ["S", "8j", 0.1698, 0.2551, 0.2198]], "relaxed_in": "r²SCAN+rVV10", "starting_structure": "a calculated one from the Open Quantum Materials Database"}, "values": {"net_doping_per_cm3": [1e+18, 1e+19, 1e+20, 1e+21], "seebeck_coefficient_microvolt_per_K": {"300 K": [-556, -360, -174, -48], "600 K": [-646, -448, -254, -81], "900 K": [-691, -493, -296, -108]}, "seebeck_coefficient_with_scattering_by_density_of_states_microvolt_per_K": {"300 K": [-498, -302, -122, 7], "600 K": [-583, -385, -191, -25], "900 K": [-635, -437, -241, -63]}, "seebeck_coefficient_by_axis_microvolt_per_K": {"best conducting": {"300 K": [-562, -366, -182, -60], "600 K": [-657, -459, -265, -90], "900 K": [-698, -500, -303, -109]}, "second": {"300 K": [-545, -347, -160, -27], "600 K": [-624, -426, -232, -58], "900 K": [-672, -473, -276, -93]}, "third": {"300 K": [-572, -374, -185, -43], "600 K": [-657, -459, -264, -90], "900 K": [-707, -509, -312, -131]}}, "conductivity_over_relaxation_time_1e18_per_ohm_m_s": {"300 K": [0.034, 0.33, 3.2, 21], "600 K": [0.026, 0.26, 2.5, 17], "900 K": [0.019, 0.19, 1.9, 14]}, "conductivity_over_relaxation_time_by_axis_1e18_per_ohm_m_s": {"best conducting": {"300 K": [0.048, 0.48, 4.7, 36], "600 K": [0.041, 0.4, 3.9, 30], "900 K": [0.032, 0.32, 3.1, 24]}, "second": {"300 K": [0.04, 0.4, 3.7, 18], "600 K": [0.027, 0.27, 2.5, 14], "900 K": [0.018, 0.18, 1.7, 11]}, "third": {"300 K": [0.012, 0.12, 1.2, 8.8], "600 K": [0.01, 0.1, 1.0, 7.3], "900 K": [0.0083, 0.083, 0.81, 6.4]}}, "fermi_level_above_the_conduction_band_bottom_eV": {"300 K": [-0.1, -0.04, 0.03, 0.17], "600 K": [-0.27, -0.15, -0.02, 0.15], "900 K": [-0.46, -0.28, -0.1, 0.12]}, "conductivity_mass_in_electron_masses": {"300 K": [0.84, 0.84, 0.88, 1.3], "600 K": [1.1, 1.1, 1.1, 1.6], "900 K": [1.4, 1.5, 1.5, 2.0]}, "seebeck_mass_in_electron_masses": {"300 K": [1.6, 1.6, 1.6, 1.6], "600 K": [1.6, 1.6, 1.6, 1.4], "900 K": [1.5, 1.5, 1.5, 1.3]}, "highest_power_factor_over_relaxation_time_1e10_W_per_m_K2_s": {"300 K": 9.9, "600 K": 19, "900 K": 22}, "doping_at_that_power_factor_per_cm3": {"300 K": 2e+20, "600 K": 3e+20, "900 K": 4e+20}, "seebeck_coefficient_at_that_power_factor_microvolt_per_K": {"300 K": -144, "600 K": -172, "900 K": -188}, "gap_of_these_bands_eV": 2.3}, "ground_state": {"method": "r²SCAN+rVV10", "program": "dft", "energy_above_hull_meV_per_atom": 0, "magnetic_order": "none"}, "notes_on_the_results": {"notes": ["The bands are r²SCAN's, corrected by a fit to HSE06's own levels at 48 k-points. Near the edges the fit misses a point that is left out of it by about 8 meV, on average.", "The bands have a gap of 2.30 eV, against a gap of 1.53 eV in r²SCAN with spin–orbit coupling.", "Within 0.3 eV of their bottom, the conduction bands have minima at a point near k = (0.98, 0.35, 0) (2 valleys) and at a point near k = (1.02, 0.25, −0.15) (2 valleys, 0.25 eV higher). Here k is in the reciprocal axes of the conventional cell. Near the valence band's top the fit misses one of HSE06's own levels by 33 meV. Valleys with a barrier of under 15 meV between them count as one."]}, "run_times": {"this_property": ["r²SCAN single point (19 atoms, 3×3×3 k-mesh): 17 s on 4 vCPUs (AMD EPYC).", "r²SCAN single point (19 atoms, 100 k-points): 13 s on 16 vCPUs (AMD EPYC).", "r²SCAN single point with band energies, 3 runs (19 atoms, 3×3×3 k-mesh): from 11 s (bands at 17 k-points) to 17 s (bands at 60 k-points) on 16 vCPUs (AMD EPYC), summing to 43 s.", "r²SCAN+SOC single point with band energies, 7 runs (19 atoms, 3×3×3 k-mesh): from 16 s (bands at 6 k-points) to 44 s (bands at 63 k-points) on 16 vCPUs (AMD EPYC), summing to 3.5 min.", "Gaussian-process model of a hybrid's correction to the bands, 4 runs: 1 to 2 s each on 4 vCPUs (AMD EPYC), summing to 5 s.", "HSE06+SOC single point with band energies, 6 runs (19 atoms, 12 k-points, light settings): from 71 s (bands at 9 k-points) to 4.0 min (bands at 6 k-points) on 32 vCPUs, summing to 16 min.", "BoltzTraP2, band interpolation and Boltzmann transport (19 atoms, 13 bands, 189 irreducible k-points): 4 s on 4 vCPUs (AMD EPYC).", "BoltzTraP2, band interpolation and search for valleys (19 atoms, 13 bands, 189 irreducible k-points): 3 s on 4 vCPUs (AMD EPYC).", "Together these used 9.8 vCPU-hours."]}}